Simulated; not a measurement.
{"formula": "Sc2OI3", "space_group": "C2/m", "property": "refractive index and optical absorption", "method": {"name": "r²SCAN+rVV10 by independent particles, moved to HSE06's gap, without excitons, local fields, phonons or spin–orbit coupling", "program": "dft", "known_error": "In our tests on 54 crystals with direct gaps over 1.2 eV, it missed the refractive index measured below the gap by 3% on average, while Abbe numbers were about a quarter too high, and absorption near the edge was often only half the measured."}, "notes": ["Local fields would lower the index and the absorption most for light polarised perpendicular to its chains. If p, d or f levels of I form a band edge, spin–orbit coupling mixes them, which can brighten a weak or forbidden transition, though not one that parity forbids, and can shrink the spread between polarisations.", "Coordinates of k are in the reciprocal axes of the conventional cell."], "caution": "Some of these results are doubtful; see the notes after them.", "values": {"refractive_index_at_long_wavelengths": 2.5, "electronic_permittivity": 6.24, "refractive_index_at_589_nm": 2.79, "refractive_index_at_589_nm_by_polarisation": {"at 10° from a": 1.73, "along b": 2.98, "at 31° from c": 3.39}, "birefringence_at_long_wavelengths": 0.111, "birefringence_at_589_nm": 1.661, "abbe_number": null, "onset_of_direct_absorption_at_1_per_μm_eV": 1.27, "onset_above_band_gap_eV": 0.43, "onset_of_direct_absorption_at_10_per_μm_eV": 1.57, "direct_absorption_at_589_nm_per_μm": 2.9, "efficiency_of_an_ideal_solar_cell_0.5_μm_thick_by_direct_absorption_percent": 17.3}, "structure": {"cell": {"a": 18.465, "b": 3.828, "c": 10.501, "beta": 110.88}, "sites": [["Sc", "4i", 0.0731, 0, 0.4693], ["Sc", "4i", 0.4274, 0, 0.2652], ["O", "4i", 0.0439, 0, 0.641], ["I", "4i", 0.141, 0, 0.9571], ["I", "4i", 0.3006, 0, 0.3664], ["I", "4i", 0.4193, 0, 0.7482]], "relaxed_in": "r²SCAN+rVV10", "starting_structure": "a calculated one from the Open Quantum Materials Database"}, "ground_state": {"method": "r²SCAN+rVV10", "program": "dft", "energy_above_hull_meV_per_atom": 7, "magnetic_order": "none"}, "notes_on_the_results": {"notes": ["Every transition is moved up by 0.52 eV, which makes the least direct gap 1.27 eV, as in HSE06. The band gap in HSE06 is 0.84 eV, and without phonons nothing is absorbed between the two.", "The transition across r²SCAN+rVV10's least direct gap, at the zone-boundary point k = (0.5, 0.5, 0), is weak: its Kane energy 2|p|²/m is 0.03 eV, as a mean over polarisations. The first transition at that point whose mean Kane energy is 1 eV or more lies 1.50 eV higher.", "Some polarisation reaches 1 per μm at 1.27 eV, and at 1.69 eV all of them do, a spread of 0.41 eV. The first polarisation lies at 19° from a and the last along b, 90° apart.", "Up to 8 eV, the mean ε₂, smoothed by 0.1 eV, has peaks of 3.9 at 1.6 eV, 4.5 at 2.6 eV, 3.6 at 4.4 eV and 6.0 at 6.1 eV.", "Light of 589 nm lies above the direct gap, so the index there is the real part of a complex one, which we haven't tested and which can change fast with the wavelength. The mean index rises by 0.2108 from 656 to 486 nm, for an Abbe number of 8.6, which doesn't count, since the crystal absorbs at or near those wavelengths.", "Sunlight (AM1.5G) offers 52.5 mA/cm² above the band gap of 0.84 eV, of which a film 500 nm thick on a mirror, with no reflection at its front, absorbs 34.6 by direct transitions. With only the radiative loss of a perfect absorber with that gap, a film's efficiency would be 17.3%. With so indirect a gap a real film also absorbs with a phonon's help, as silicon does, and could be far more efficient.", "The onsets share the error of HSE06's gap. In our tests on 27 semiconductors to which it gave under 1 eV, HSE06 missed the measured gap by 0.2 eV on average.", "The remaining notes are on the crystal's structure and ground state.", "In r²SCAN+rVV10, a gap as narrow as this crystal's is often half the real one, or less."]}, "run_times": {"this_property": ["HSE06 single point with band energies (12 atoms, 60 k-points, bands at 4 k-points): 62 s on 16 vCPUs (Intel Xeon).", "r²SCAN+rVV10 single point with independent-particle optics (12 atoms, 108 k-points, 161 bands, k·p interpolation between the k-points): 21 s on 16 vCPUs (AMD EPYC).", "r²SCAN+rVV10 single point with independent-particle optics (12 atoms, 108 k-points, 1 k-point for the optics, 40 empty bands): 13 s on 16 vCPUs (AMD EPYC).", "Together these used 26 vCPU-minutes."]}}